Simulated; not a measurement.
{"formula": "BiCO3", "space_group": "R-3m", "property": "spin–orbit splittings at the band edges", "method": {"name": "r²SCAN with spin–orbit coupling", "program": "dft", "known_error": "In our tests on 11 semiconductors with no atom heavier than tellurium, r²SCAN's split-off energies were typically 5% under the measured ones (in Carrier and Wei, arXiv:cond-mat/0403409), while its gaps are usually too narrow, and its spin splittings have had only one test against measurement (Sakano et al., arXiv:1205.3005)."}, "notes": ["The bands, and so the gap, were made self-consistent with spin–orbit coupling, with no atom moved.", "The crystal has an inversion, which with time reversal keeps every level twofold, so no band's spins are split.", "Coordinates of k are in the reciprocal axes of the conventional cell.", "The remaining notes are on the crystal's structure and ground state.", "Without spin–orbit coupling, a wide gap in r²SCAN+rVV10 of an oxide of Bi is typically within about 10% of the measured edge of absorption.", "With spin–orbit coupling a gap in r²SCAN+rVV10 is usually too narrow, so it needn't be nearer the real one than the gap without."], "values": {"r²SCAN_gap_without_the_coupling_eV": 2.06, "r²SCAN_gap_with_the_coupling_eV": 1.66, "valence_top_at": "zone-boundary point k = (0, 0, 1.5)", "conduction_bottom_at": "zone-boundary point k = (0.5, 0, 0.5)", "valence_spin_splitting_meV": 0, "valence_spin_splitting_coefficient_α_eV_Å": 0, "conduction_spin_splitting_meV": 0, "conduction_spin_splitting_coefficient_α_eV_Å": 0}, "structure": {"cell": {"a": 5.049, "c": 18.066}, "sites": [["Bi", "6c", 0, 0, 0.0857], ["C", "6c", 0, 0, 0.4153], ["O", "18h", 0.1467, 0.8533, 0.4157]], "relaxed_in": "r²SCAN+rVV10", "starting_structure": "a calculated one from the Alexandria database"}, "ground_state": {"method": "r²SCAN+rVV10", "program": "dft", "energy_above_hull_meV_per_atom": 63, "magnetic_order": "none"}, "notes_on_the_results": {"notes": ["Without the coupling, neither edge is a threefold level that lies clear of the other bands, so no split-off energy is given.", "The remaining notes are on the crystal's structure and ground state.", "The crystal's relaxation began in space group C2/m with 10 atoms in the primitive cell, and ended within 0.03 Å of the higher symmetry of space group R-3m."]}, "run_times": {"this_property": ["r²SCAN single point, 2 runs (10 atoms): 8 s (75 k-points) and 15 s (300 k-points) on 4 vCPUs (AMD EPYC).", "r²SCAN single point with band energies, 2 runs (10 atoms, 75 k-points): 6 s (bands at 17 k-points) and 17 s (bands at 116 k-points) on 4 vCPUs (AMD EPYC).", "r²SCAN+SOC single point with band energies (10 atoms, 75 k-points, with a search for the band edges over many further k-points): 10 s on 16 vCPUs (AMD EPYC).", "Together these used 5.7 vCPU-minutes."]}}